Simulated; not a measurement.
{"formula": "Sc6CoP2", "space_group": "P-62m", "property": "magnetic ground state among collinear orders", "method": {"name": "r²SCAN", "program": "dft", "known_error": "On metals of V to Ni other than oxides and halides in our tests, it told rightly whether a magnet has a net moment or is an antiferromagnet in 82 of 96, made strong magnets' net moments 14% too large on average, and gave moments to 13 of 22 that have no magnetic order. Its competing phases and elements may have used any of our builds. Put on one zero, their energies agreed within 0.13 meV per atom in nine of ten, but about one magnetic run in fifty ended in another state."}, "notes": ["The moments are spins alone, and a site's is that within a sphere whose radius is about 0.4 of its atom's shortest bond.", "A label such as Sc1 counts that element's sites, in the structure's order.", "The polarisation is averaged over about 0.1 eV.", "Moments that are too large can reverse the polarisation's sign, as they do in iron.", "r²SCAN puts the magnetic metals Cr, Fe and Co too low in energy beside many of their compounds, so one that has been made can seem unstable, most of all where that element is among its competing phases.", "In our tests r²SCAN made most magnetic metals' net moments too large, a few by over half. A weak moment can be several times too large, and even a large one may not be real."], "caution": "Some of these results are doubtful; see the notes after them.", "structure": {"cell": {"a": 7.21, "c": 3.758}, "sites": [["Sc", "3f", 0.4089, 0, 0], ["Sc", "3g", 0.7511, 0, 0.5], ["Co", "1a", 0, 0, 0], ["P", "2d", "1/3", "2/3", 0.5]], "relaxed_in": "r²SCAN", "starting_structure": "a calculated one from the Open Quantum Materials Database"}, "values": {"magnetic_order": "ferromagnetic", "kind_of_order_is_decided_in_this_method": true, "net_moment_μB_per_formula_unit": 3.64, "magnetisation_T": 0.25, "site_moments_μB": {"Sc1": 0.36, "Sc2": 0.15, "Co": 0.84}, "spin_polarisation_at_fermi_level_percent": 49, "list_of_orders": [{"order": "parallel spins", "energy_meV_per_magnetic_atom": 0}, {"order": "spins opposed in none of the Sc1–Sc1 pairs at 3.76 Å, none of the Co–Co pairs at 3.76 Å, all of the Co–Sc1 pairs at 6.28 Å and 2/3 of the Co–Co pairs at 7.21 Å (0.3 μB on only 1/3 of the Sc)", "energy_meV_per_magnetic_atom": 130}, {"order": "spins opposed in half of the Sc1–Sc1 pairs at 3.76 Å, half of the Co–Co pairs at 3.76 Å, none of the Co–Sc1 pairs at 6.28 Å and none of the Co–Co pairs at 7.21 Å (0.2 μB on Sc)", "energy_meV_per_magnetic_atom": 174}]}, "ground_state": {"method": "r²SCAN", "program": "dft", "energy_above_hull_meV_per_atom": 37}, "notes_on_the_results": {"notes": ["By their coarse meshes of k-points, the list's energies can be several meV off.", "This is the lowest state found from 11 collinear starts. The list's distances and energies, per Co, are from rougher runs with fewer k-points, on the structure relaxed from parallel spins. With the two compared states relaxed and with the full k-points, the best other state lies 121 meV per Co higher. Most of the moment lies outside the spheres of the atoms that count as magnetic, so these energies aren't couplings between those atoms' spins. The list leaves out further states, from +259 up."]}}